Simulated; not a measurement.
{"formula": "ScMnFeB2", "space_group": "I-4m2", "property": "relaxed structure and formation energy", "method": {"name": "r²SCAN", "program": "dft", "known_error": "On magnetic metals in our tests, it missed measured formation enthalpies by 0.08 eV per atom and volumes by 2% on average. Its competing phases and elements may have used any of our builds. Put on one zero, their energies agreed within 0.13 meV per atom in nine of ten, but about one magnetic run in fifty ended in another state."}, "notes": ["A learned potential took the relaxation's first steps, and DFT finished it. No distortion of lower symmetry was looked for, except any that an order of spins or orbitals brings, so the crystal may be unstable against one.", "The hull is built from a list of measured and predicted phases of these elements, in the same method. Most of those were relaxed by a learned potential and then loosely by DFT, which in a few left the potential's cell as it was.", "In our tests the cohesive energies of 22 transition metals missed by 0.4 eV per atom on average, and a compound carries its elements' errors in proportion.", "The states at the Fermi level are averaged over about 0.1 eV.", "Our list of phases has no other structure of this formula, so none was compared.", "r²SCAN puts the magnetic metals Cr, Fe and Co too low in energy beside many of their compounds, so one that has been made can seem unstable, most of all where that element is among its competing phases. In our tests, the formation energies of CoSb, Co₂P, Zr₂Co, HfCo₂, FeGe, FeSi and Cr₃Si lay about 0.1 to 0.2 eV per atom above measured ones, but those of Pt's alloys with Cr or Fe (CrPt₃, FePt, FePt₃ and Fe₃Pt) lay about as far below.", "r²SCAN can give a metal moments that are too large, or that the real one lacks, and can choose the wrong order."], "values": {"formation_energy_eV_per_atom": -0.476, "energy_above_hull_meV_per_atom": 66, "cohesive_energy_eV_per_atom": 5.34, "band_gap_eV": 0.0, "states_at_fermi_level_per_eV_per_atom": 0.39, "unenhanced_sommerfeld_coefficient_mJ_per_K2_per_mol_of_atoms": 0.91, "density_g_per_cm3": 5.54, "volume_Å3_per_atom": 10.63, "magnetic_order": "antiferromagnetic", "kind_of_order_is_decided_in_this_method": true, "net_moment_μB_per_formula_unit": 0.0, "dimensions_of_bonding": 3, "is_polar": false, "nearest_neighbours_Å": {"B–B": 1.84, "Fe–B": 2.18, "Mn–B": 2.18, "Sc–B": 2.58}, "neighbours": {"Sc": "8 B at 2.58 Å, 4 Mn at 2.85 Å, 4 Fe at 2.85 Å and 4 Sc at 3.41 Å", "Mn": "4 B at 2.18 Å, 4 Fe at 2.41 Å and 4 Sc at 2.85 Å [MnB₄ tetrahedron, angles 103 to 113°]", "Fe": "4 B at 2.18 Å, 4 Mn at 2.41 Å and 4 Sc at 2.85 Å [FeB₄ tetrahedron, angles 103 to 113°]", "B": "1 B at 1.84 Å, 2 Mn at 2.18 Å, 2 Fe at 2.18 Å and 4 Sc at 2.58 Å"}, "shortest_distances_of_other_pairs_Å": {"Mn–Mn": 3.41, "Fe–Fe": 3.41}, "lowest_mixture_of_other_formulas": [{"formula": "ScB2", "space_group": "P6/mmm", "share_of_atoms": 0.6, "formation_energy_eV_per_atom": -0.903, "structure_is_from": "the Materials Project"}, {"formula": "Fe", "share_of_atoms": 0.2}, {"formula": "Mn", "share_of_atoms": 0.2}], "energy_above_that_mixture_meV_per_atom": 66}, "structure": {"cell": {"a": 3.413, "c": 9.125}, "sites": [["Sc", "2a", 0, 0, 0], ["Mn", "2c", 0, 0.5, 0.25], ["Fe", "2d", 0, 0.5, 0.75], ["B", "4e", 0, 0, 0.3992]], "relaxed_in": "r²SCAN", "before_relaxation": {"source": "a calculated one from the Alexandria database", "space_group": "I-4m2", "cell": {"a": 3.4, "c": 9.114}, "sites": [["Sc", "2a", 0, 0, 0], ["Mn", "2c", 0, 0.5, 0.25], ["Fe", "2d", 0, 0.5, 0.75], ["B", "4e", 0, 0, 0.3982]]}}, "notes_on_the_results": {"notes": ["The formation energy is relative to hcp Sc (ferromagnetic in r²SCAN, unlike the real metal; the moments lower that metal by about 40 meV per Sc atom), antiferromagnetic δ-Mn (lower in r²SCAN than its usual form), ferromagnetic bcc Fe and α-rhombohedral B."]}, "run_times": {"relaxation_and_ground_state": ["The learned potential PET-OMat, first guess at the structure, which DFT may not use (5 atoms): 9 s on 4 vCPUs (AMD EPYC).", "r²SCAN single point, 17 runs: from 6 s (5 atoms, 864 k-points, light settings) to 35 s (10 atoms, 800 k-points, spin-polarised) on 4 vCPUs (AMD EPYC), summing to 5.2 min.", "r²SCAN single point, 5 runs (spin-polarised): from 9 s (10 atoms, 512 k-points, light settings) to 26 s (20 atoms, 216 k-points, light settings) on 16 vCPUs (AMD EPYC), summing to 77 s.", "r²SCAN relaxation, 2 runs (5 atoms, 800 k-points, spin-polarised): 24 s (7 steps) and 25 s (6 steps) on 4 vCPUs (AMD EPYC).", "r²SCAN relaxation (20 atoms, 192 k-points, spin-polarised, 6 steps): 24 s on 16 vCPUs (AMD EPYC).", "r²SCAN single point with band energies (10 atoms, 800 k-points, bands at 205 k-points, spin-polarised): 21 s on 16 vCPUs (AMD EPYC).", "Together these used 57 vCPU-minutes."]}}